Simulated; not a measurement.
{"formula": "Zr6C5", "space_group": "C2/c", "property": "Bader charges", "method": {"name": "r²SCAN, with Bader's analysis of the density", "program": "our DFT code", "known_error": "In our tests on over 100 crystals, our DFT code's and VASP's mean charges of an element differed by 0.01 e in the median, and by about 0.3 e at most, in perchlorates, where our DFT code's match a calculation with all the electrons."}, "notes": ["Sites are numbered by element in the order of the structure's list, and are given only where an element's atoms differ by 0.05 e or more.", "A Bader charge is not an oxidation state: in a salt it's usually smaller, and in an alloy it also counts how the atoms share the space.", "Our own script averages the atoms' charges, and gives any maximum of the density on a bond between two like atoms of a non-metal or metalloid to those atoms.", "Electrons between the atoms, as in an electride, count as an atom's unless the density has a maximum there."], "values": {"mean_charges_e": {"Zr": 1.76, "C": -2.11}, "charges_of_unlike_sites_e": {"Zr1": 1.76, "Zr2": 1.81, "Zr3": 1.72}, "mean_basin_volumes_Å3": {"Zr": 13.7, "C": 15.1}}, "structure": {"cell": {"a": 5.778, "b": 10.017, "c": 11.072, "beta": 100.09}, "sites": [["Zr", "8f", 0.1092, 0.0838, 0.123], ["Zr", "8f", 0.1303, 0.4092, 0.1187], ["Zr", "8f", 0.1319, 0.2417, 0.6232], ["C", "4c", 0.25, 0.25, 0], ["C", "4e", 0, 0.2501, 0.25], ["C", "4e", 0, 0.9168, 0.25], ["C", "8f", 0.2474, 0.0841, 0.5001]], "relaxed_in": "r²SCAN", "starting_structure": "a calculated one from the Open Quantum Materials Database"}, "ground_state": {"method": "r²SCAN", "program": "our DFT code", "energy_above_hull_meV_per_atom": 0, "magnetic_order": "none"}, "run_times": {"this_property": ["Our DFT code, r²SCAN single point with Bader charges (22 atoms, 300 k-points): 22 s on 16 vCPUs (AMD EPYC)."]}}